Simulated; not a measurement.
{"formula": "Cu3TeS4", "space_group": "Pmn2_1", "property": "electric field gradients and quadrupole couplings", "method": {"name": "r²SCAN", "program": "dft", "known_error": "In our tests on 74 crystals, 83 quadrupole couplings of various elements lay typically 10% from the measured ones, and within 25% four times in five, though small ones can be far off."}, "notes": ["The gradients are for atoms at rest. Vzz is the tensor's principal value of largest size. A coupling is the size of eQVzz/h, for the isotope's tabulated quadrupole moment Q (Stone, IAEA, INDC(NDS)-0833, 2021). A site's number counts its element's sites in the structure's order.", "Spin–orbit coupling is left out, which can move the gradients at and beside Te. In our tests it moved some heavy elements' by next to nothing, and Bi's in Bi₂Se₃ by over half."], "caution": "Some of these results are doubtful; see the notes after them.", "structure": {"cell": {"a": 7.532, "b": 6.486, "c": 6.48}, "sites": [["Cu", "2a", 0, 0.1762, 0], ["Cu", "4b", 0.2494, 0.6688, 0.0035], ["Te", "2a", 0, 0.8304, 0.5068], ["S", "2a", 0, 0.1942, 0.6497], ["S", "2a", 0, 0.841, 0.0829], ["S", "4b", 0.2269, 0.3516, 0.1549]], "relaxed_in": "r²SCAN", "starting_structure": "a calculated one from the Alexandria database"}, "values": {"sites": {"Cu1": {"Vzz_1e21_V_per_m2": 0.94, "asymmetry": 0.01, "Vzz_axis": "at 57° to its shortest bond (to S)", "isotope": "63Cu", "quadrupole_coupling_size_MHz": 4.98, "highest_NQR_line_MHz": 2.49}, "Cu2": {"Vzz_1e21_V_per_m2": 0.73, "asymmetry": 0.83, "Vzz_axis": "at 72° to its shortest bond (to S)", "isotope": "63Cu", "quadrupole_coupling_size_MHz": 3.89, "highest_NQR_line_MHz": 2.16}, "Te": {"Vzz_1e21_V_per_m2": -8.86, "asymmetry": 0.43}, "S1": {"Vzz_1e21_V_per_m2": 12.8, "asymmetry": 0.1, "isotope": "33S", "quadrupole_coupling_size_MHz": 21.5, "highest_NQR_line_MHz": 10.7}, "S2": {"Vzz_1e21_V_per_m2": 7.07, "asymmetry": 0.07, "isotope": "33S", "quadrupole_coupling_size_MHz": 11.9, "highest_NQR_line_MHz": 5.94}, "S3": {"Vzz_1e21_V_per_m2": 11.8, "asymmetry": 0.04, "isotope": "33S", "quadrupole_coupling_size_MHz": 19.8, "highest_NQR_line_MHz": 9.91}}}, "ground_state": {"method": "r²SCAN", "program": "dft", "energy_above_hull_meV_per_atom": 75, "magnetic_order": "none"}, "notes_on_the_results": {"notes": ["At Cu1, a coarser mesh of k-points changes the gradient by 8%.", "At Cu2, a coarser mesh of k-points changes the gradient by 13%.", "By Löwdin's projections, Cu1's d orbitals hold 9.68 electrons, and dxy + dx²−y² − (dxz + dyz)/2 − dz² is +0.05, with z along the axis of Vzz; Cu2's d orbitals hold 9.69 electrons, and dxy + dx²−y² − (dxz + dyz)/2 − dz² is +0.01, with z along the axis of Vzz. These counts move charge from anions to cations, so they compare only between sites with like neighbours, and to about 0.03 electron. A positive imbalance makes Vzz more positive, but uneven p orbitals, which aren't counted, often outweigh it.", "At Te, S1, S2 and S3, a coarser mesh of k-points may change the gradient by up to a quarter, or by 0.04 × 10²¹ V/m² where it is small.", "Where the asymmetry is near 1, Vzz's sign and axis say little."]}, "run_times": {"this_property": ["r²SCAN single point with electric field gradients, 2 runs (16 atoms): 30 s (300 k-points) and 60 s (588 k-points) on 16 vCPUs (Intel Xeon).", "r²SCAN single point (16 atoms, 300 k-points): 41 s on 16 vCPUs (Intel Xeon).", "Together these used 35 vCPU-minutes."]}}